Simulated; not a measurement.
{"material": "amorphous MgAl₂O₄", "defect": "C in place of O", "method": "These results are calculated by density functional theory, in the hybrid HSE06 unless a key names another functional. The film is modelled by 6 periodic cells, with no surface, which were chosen from 8 for a low energy and a wide gap. First the learned potential PET-MAD-S 1.6 quenched them from the melt at about 60 K/ps, with springs to keep hot anions from pairing. r²SCAN then aged each by keeping whichever of over 100 local disturbances lowered it, and r²SCAN+rVV10 relaxed it to zero stress. Plain r²SCAN then relaxed its atoms once more. Each site is a random O atom of a cell. The film only relaxes about the defect, and isn't melted or annealed with it, so an impurity that was there during growth may be bonded otherwise. Our plane-wave PAW DFT code relaxed each charge at fixed volume and spin, first in r²SCAN (500 eV) from distorted starts and from the neighbouring charges' structures, and then in HSE06 (450 eV) from the best of those, at the k-point (¼, ¼, ¼), with Γ too for the band edges. Spin–orbit coupling and zero-point motion are left out. Charged cells have Kumagai and Oba's correction, and vertical levels that of Gake et al., both in our own code, with the film's dielectric constants from perturbation theory in r²SCAN, at Γ in one to three of its cells.", "known_error": "In our tests, mostly on vacancies, H and main-group guests in oxides and nitrides, a site's thermodynamic level in HSE06 moved by 0.05 eV in VASP at the same structures (root mean square), by 0.2 in a cell four times as large, and by 0.2 with 60% more starts, which moved a mean of six sites by 0.1. Most hardly moved, and a few by 1 eV or more. Those starts moved HSE06's vertical levels by 0.4 eV, and formation energies in both HSE06 and r²SCAN by 0.2, apart from two sites in Si₃N₄. Where we compared them, HSE06's gaps of such cells lay from about 1.5 eV under measured ones (SiO₂ and AlN) to about 1 over (Nb₂O₅), so whether a level near an edge is in a real film's gap isn't settled.", "check_against_measurements": "In HSE06, eleven vertical levels in amorphous oxides were 0.9 eV from measured absorption, photoemission and detrapping energies (root mean square), which misses our bar of 0.6, though an absorption also has the attraction that these leave out. The error in a change was 1.2 eV, against 2.1 for predicting none. HSE06's thermodynamic levels in two silicate glasses failed against redox potentials in melts: under 80% of pairs were in order, and changes were worse than predicting none. A melt compensates each charge and these cells don't, and the errors follow the defect's charge, by about 1 eV for each unit.", "definitions": "A level is the Fermi level at which two relaxed charges are equal in energy, whatever barrier lies between them. A vertical level keeps the atoms of its first charge, and has no attraction between electron and hole. Each method's edges are its own highest filled and lowest empty levels of the same cell with nothing added. They can be tail states, and they and the film's own traps can lie on the miscoordinated atoms that a fast quench leaves. U is the level at which a charge gains an electron less that at which it loses one. It is given only at sites where every carrier is on or beside the defect, so its mean needn't be the difference of the mean levels. A carrier counts as spread if under about half of it lies in a sphere of 15 atoms' volume. So small a cell can't hold a shallow, hydrogen-like state. A state with no unpaired electron is spin-restricted. Each method has its own state of each charge, which is the lowest that it found, except that one with a spread carrier has to be 0.7 eV lower to count, and one with a carrier trapped elsewhere 0.5 eV. Charges that weren't tried can be lower, as the film itself can trap further carriers. A bond is any contact within 0.45 Å of the covalent radii's sum that no third atom bridges at over 80°. Formation energies have the Fermi level at the method's own valence edge, and exchange atoms with graphite and O₂ molecules. They leave out what the glass itself gained, where undoing the defect shows a gain.", "charges_tried": ["+2", "+1", "0", "−1", "−2"], "sites": 6, "levels": [{"charges": "+2/+1", "above_valence_edge_in_hse06_ev": {"mean": 2.57, "standard_deviation": 0.42, "sites": 6}, "below_conduction_edge_in_hse06_ev": {"mean": 2.6, "standard_deviation": 0.39, "sites": 6}, "above_valence_edge_by_site_in_hse06_ev": [3.04, 2.38, 2.56, 1.95, 3.04, 2.47], "above_valence_edge_in_r2scan_ev": {"mean": 1.62, "standard_deviation": 0.43, "sites": 6}}, {"charges": "+1/0", "above_valence_edge_in_hse06_ev": {"mean": 3.02, "standard_deviation": 0.45, "sites": 6}, "below_conduction_edge_in_hse06_ev": {"mean": 2.16, "standard_deviation": 0.5, "sites": 6}, "above_valence_edge_by_site_in_hse06_ev": [2.62, 3.08, 2.73, 2.61, 3.7, 3.36], "above_valence_edge_in_r2scan_ev": {"mean": 2.09, "standard_deviation": 0.44, "sites": 6}}, {"charges": "0/−1", "above_valence_edge_in_hse06_ev": {"mean": 3.16, "standard_deviation": 0.63, "sites": 6}, "below_conduction_edge_in_hse06_ev": {"mean": 2.01, "standard_deviation": 0.52, "sites": 6}, "above_valence_edge_by_site_in_hse06_ev": [3.42, 3.86, 3.48, 2.44, 3.45, 2.33], "above_valence_edge_in_r2scan_ev": {"mean": 2.26, "standard_deviation": 0.59, "sites": 6}}, {"charges": "−1/−2", "above_valence_edge_in_hse06_ev": {"mean": 3.97, "standard_deviation": 0.24, "sites": 6}, "below_conduction_edge_in_hse06_ev": {"mean": 1.21, "standard_deviation": 0.29, "sites": 6}, "above_valence_edge_by_site_in_hse06_ev": [3.96, 3.76, 4.31, 3.7, 4.18, 3.9], "above_valence_edge_in_r2scan_ev": {"mean": 3.21, "standard_deviation": 0.24, "sites": 6}}, {"charges": "+2/0", "above_valence_edge_in_hse06_ev": {"mean": 2.79, "standard_deviation": 0.36, "sites": 6}, "below_conduction_edge_in_hse06_ev": {"mean": 2.38, "standard_deviation": 0.38, "sites": 6}, "above_valence_edge_by_site_in_hse06_ev": [2.83, 2.73, 2.64, 2.28, 3.37, 2.91], "above_valence_edge_in_r2scan_ev": {"mean": 1.86, "standard_deviation": 0.37, "sites": 6}}, {"charges": "+1/−1", "above_valence_edge_in_hse06_ev": {"mean": 3.09, "standard_deviation": 0.39, "sites": 6}, "below_conduction_edge_in_hse06_ev": {"mean": 2.08, "standard_deviation": 0.34, "sites": 6}, "above_valence_edge_by_site_in_hse06_ev": [3.02, 3.47, 3.11, 2.52, 3.58, 2.84], "above_valence_edge_in_r2scan_ev": {"mean": 2.18, "standard_deviation": 0.39, "sites": 6}}, {"charges": "0/−2", "above_valence_edge_in_hse06_ev": {"mean": 3.57, "standard_deviation": 0.37, "sites": 6}, "below_conduction_edge_in_hse06_ev": {"mean": 1.61, "standard_deviation": 0.3, "sites": 6}, "above_valence_edge_by_site_in_hse06_ev": [3.69, 3.81, 3.9, 3.07, 3.82, 3.12], "above_valence_edge_in_r2scan_ev": {"mean": 2.74, "standard_deviation": 0.37, "sites": 6}}], "vertical_levels": [{"from_charge": "+2", "to_charge": "+1", "above_valence_edge_in_hse06_ev": {"mean": 4.65, "standard_deviation": 0.33, "sites": 5}, "below_conduction_edge_in_hse06_ev": {"mean": 0.53, "standard_deviation": 0.25, "sites": 5}, "above_valence_edge_by_site_in_hse06_ev": [4.85, 4.93, null, 4.09, 4.77, 4.59], "notes_on_hse06": ["At 1 of the 6 sites there is no value, as a carrier lay away from the defect, the orbital nearest the gap wasn't the defect's, the changed state wasn't found on it, or a calculation failed. The mean leaves such sites out."]}, {"from_charge": "+1", "to_charge": "+2", "above_valence_edge_in_hse06_ev": {"mean": 0.63, "standard_deviation": 0.44, "sites": 6}, "below_conduction_edge_in_hse06_ev": {"mean": 4.54, "standard_deviation": 0.41, "sites": 6}, "above_valence_edge_by_site_in_hse06_ev": [1.02, 0.38, 0.36, 0.7, 1.23, 0.08]}, {"from_charge": "+1", "to_charge": "0", "above_valence_edge_in_hse06_ev": {"mean": 4.99, "standard_deviation": 0.5, "sites": 6}, "below_conduction_edge_in_hse06_ev": {"mean": 0.18, "standard_deviation": 0.49, "sites": 6}, "above_valence_edge_by_site_in_hse06_ev": [5.45, 4.69, 4.48, 4.78, 5.77, 4.8], "notes_on_hse06": ["At 2 of the 6 sites it lies within the conduction band."]}, {"from_charge": "0", "to_charge": "+1", "above_valence_edge_in_hse06_ev": {"mean": 0.7, "standard_deviation": 0.47, "sites": 6}, "below_conduction_edge_in_hse06_ev": {"mean": 4.48, "standard_deviation": 0.43, "sites": 6}, "above_valence_edge_by_site_in_hse06_ev": [0.49, 1.47, 0.92, 0.12, 0.4, 0.79]}, {"from_charge": "0", "to_charge": "−1", "above_valence_edge_in_hse06_ev": {"mean": 4.86, "standard_deviation": 0.18, "sites": 3}, "below_conduction_edge_in_hse06_ev": {"mean": 0.33, "standard_deviation": 0.05, "sites": 3}, "above_valence_edge_by_site_in_hse06_ev": [5.06, null, null, 4.74, 4.77, null], "notes_on_hse06": ["At 3 of the 6 sites there is no value, as a carrier lay away from the defect, the orbital nearest the gap wasn't the defect's, the changed state wasn't found on it, or a calculation failed. The mean leaves such sites out."]}, {"from_charge": "−1", "to_charge": "0", "above_valence_edge_in_hse06_ev": {"mean": 1.37, "standard_deviation": 0.48, "sites": 6}, "below_conduction_edge_in_hse06_ev": {"mean": 3.81, "standard_deviation": 0.46, "sites": 6}, "above_valence_edge_by_site_in_hse06_ev": [1.35, 1.34, 1.61, 0.9, 2.15, 0.85]}, {"from_charge": "−1", "to_charge": "−2", "above_valence_edge_in_hse06_ev": {"mean": 5.44, "standard_deviation": 0.42, "sites": 6}, "below_conduction_edge_in_hse06_ev": {"mean": -0.26, "standard_deviation": 0.43, "sites": 6}, "above_valence_edge_by_site_in_hse06_ev": [5.38, 5.29, 5.87, 4.95, 6.02, 5.12], "notes_on_hse06": ["At 4 of the 6 sites it lies within the conduction band."]}, {"from_charge": "−2", "to_charge": "−1", "above_valence_edge_in_hse06_ev": {"mean": 2.57, "standard_deviation": 0.16, "sites": 6}, "below_conduction_edge_in_hse06_ev": {"mean": 2.6, "standard_deviation": 0.25, "sites": 6}, "above_valence_edge_by_site_in_hse06_ev": [2.55, 2.39, 2.59, 2.44, 2.84, 2.63]}], "u_by_charge_in_hse06_ev": {"+1": {"mean": 0.44, "standard_deviation": 0.48, "sites": 6}, "0": {"mean": 0.15, "standard_deviation": 0.75, "sites": 6}, "−1": {"mean": 0.8, "standard_deviation": 0.58, "sites": 6}}, "states_in_hse06": [{"charge": "+2", "sites_by_where_its_carriers_lie": {"on or beside the defect": 6}, "sites_where_it_is_the_lowest_of_the_charges_tried_somewhere_in_the_gap": 6, "sites_by_unpaired_electrons": {"0": 5, "2": 1}, "sites_by_element_with_most_spin": {"C": 1}, "sites_with_a_new_bond_between_anions": {"C–O": 6}, "spin_on_the_added_C_where_the_state_has_unpaired_electrons": {"mean": 1.24, "sites": 1}, "bonds_of_the_added_C": {"Al": {"mean_number": 1.8, "mean_length_angstrom": 2.07}, "O": {"mean_number": 1.2, "mean_length_angstrom": 1.36}, "Mg": {"mean_number": 0.3, "mean_length_angstrom": 2.21}}, "formation_energy_in_r2scan_ev": {"mean": 5.3, "standard_deviation": 0.88, "sites": 6}}, {"charge": "+1", "sites_by_where_its_carriers_lie": {"on or beside the defect": 6}, "sites_where_it_is_the_lowest_of_the_charges_tried_somewhere_in_the_gap": 5, "sites_by_unpaired_electrons": {"1": 6}, "sites_by_element_with_most_spin": {"C": 6}, "sites_with_a_new_bond_between_anions": {"C–O": 6}, "spin_on_the_added_C_where_the_state_has_unpaired_electrons": {"mean": 0.68, "standard_deviation": 0.06, "sites": 6}, "bonds_of_the_added_C": {"Al": {"mean_number": 2.0, "mean_length_angstrom": 2.01}, "O": {"mean_number": 1.0, "mean_length_angstrom": 1.45}, "Mg": {"mean_number": 0.8, "mean_length_angstrom": 2.22}}, "formation_energy_in_r2scan_ev": {"mean": 6.93, "standard_deviation": 0.57, "sites": 6}}, {"charge": "0", "sites_by_where_its_carriers_lie": {"on or beside the defect": 6}, "sites_where_it_is_the_lowest_of_the_charges_tried_somewhere_in_the_gap": 3, "sites_by_unpaired_electrons": {"2": 3, "0": 3}, "sites_by_element_with_most_spin": {"C": 3}, "sites_with_a_new_bond_between_anions": {"C–O": 3}, "spin_on_the_added_C_where_the_state_has_unpaired_electrons": {"mean": 1.51, "standard_deviation": 0.03, "sites": 3}, "bonds_of_the_added_C": {"Al": {"mean_number": 2.3, "mean_length_angstrom": 1.98}, "Mg": {"mean_number": 1.2, "mean_length_angstrom": 2.24}, "O": {"mean_number": 0.5, "mean_length_angstrom": 1.59}}, "formation_energy_in_r2scan_ev": {"mean": 9.02, "standard_deviation": 0.26, "sites": 6}}, {"charge": "−1", "sites_by_where_its_carriers_lie": {"on or beside the defect": 6}, "sites_where_it_is_the_lowest_of_the_charges_tried_somewhere_in_the_gap": 5, "sites_by_unpaired_electrons": {"1": 6}, "sites_by_element_with_most_spin": {"C": 6}, "spin_on_the_added_C_where_the_state_has_unpaired_electrons": {"mean": 0.72, "standard_deviation": 0.05, "sites": 6}, "bonds_of_the_added_C": {"Al": {"mean_number": 2.7, "mean_length_angstrom": 1.99}, "Mg": {"mean_number": 1.3, "mean_length_angstrom": 2.18}}, "formation_energy_in_r2scan_ev": {"mean": 11.28, "standard_deviation": 0.39, "sites": 6}}, {"charge": "−2", "sites_where_it_is_the_lowest_of_the_charges_tried_somewhere_in_the_gap": 6, "sites_by_unpaired_electrons": {"0": 6}, "bonds_of_the_added_C": {"Al": {"mean_number": 2.8, "mean_length_angstrom": 1.93}, "Mg": {"mean_number": 1.3, "mean_length_angstrom": 2.08}}, "formation_energy_in_r2scan_ev": {"mean": 14.49, "standard_deviation": 0.53, "sites": 6}}], "film": {"cells": 6, "atoms_in_a_cell": {"Al": 30, "Mg": 15, "O": 60}, "atoms_of_all_its_cells_by_number_of_bonds_in_r2scan": {"Al": {"4": 115, "5": 57, "6": 8}, "Mg": {"4": 20, "5": 57, "6": 13}, "O": {"2": 4, "3": 202, "4": 148, "5": 6}}, "density_in_r2scan_rvv10_g_per_cm3": 3.08, "static_dielectric_constant_in_r2scan": 8.49, "electronic_dielectric_constant_in_r2scan": 2.8, "gap_in_hse06_ev": 5.17, "gap_in_r2scan_ev": 4.1, "cells_found_to_trap_one_hole_stably_with_nothing_added_in_hse06": "6 of 6", "level_of_that_hole_above_valence_edge_in_hse06_ev": {"mean": 0.69, "standard_deviation": 0.19, "sites": 6}, "cells_found_to_trap_one_electron_stably_with_nothing_added_in_hse06": "1 of 6"}, "run_times": ["a batch of r²SCAN relaxations in our DFT code, 143 runs (105 atoms): 10 to 611 s each on 16 vCPUs (AMD EPYC, Intel Xeon).", "a batch of r²SCAN single points in our DFT code, 6 runs (105 atoms): 8 to 11 s each on 16 vCPUs (AMD EPYC).", "a batch of HSE06 relaxations in our DFT code, 51 runs (2 to 105 atoms): 22 to 498 s each on 16 vCPUs (AMD EPYC).", "a batch of HSE06 single points in our DFT code, 12 runs (105 atoms): 19 to 1,123 s each on 16 vCPUs (AMD EPYC)."]}